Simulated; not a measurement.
{"formula": "Bi4O7", "space_group": "P-1", "property": "surface energy and band edges", "of": {"face": "(0 0 1)", "termination": "half a plane of Bi, with O at 0.26 Å beneath it as cut"}, "method": {"name": "r²SCAN on a slab", "program": "dft"}, "notes": ["The cut leaves half of one plane on each side, and a face that ends in a whole plane can have very different values.", "The slab is bare and stoichiometric. A learned potential (PET-OMat) chose its cut and starting positions, from which r²SCAN relaxed it.", "The values leave out spin–orbit coupling.", "The remaining notes are on the crystal's structure and ground state.", "The gap in r²SCAN is typically 20 to 30% too narrow, by our tests."], "caution": "Some of these results are doubtful; see the notes after them.", "values": {"surface_energy_J_per_m2": null, "ionisation_energy_eV": null, "electron_affinity_eV": null}, "structure": {"cell": {"a": 6.77, "b": 7.01, "c": 7.816, "alpha": 72.7, "beta": 88.79, "gamma": 76.6}, "sites": [["Bi", "1a", 0, 0, 0], ["Bi", "1b", 0, 0, 0.5], ["Bi", "2i", 0.2635, 0.4889, 0.3809], ["Bi", "2i", 0.2737, 0.5203, 0.8749], ["Bi", "2i", 0.4842, 0.0067, 0.7586], ["O", "2i", 0.1115, 0.9113, 0.7733], ["O", "2i", 0.102, 0.6819, 0.535], ["O", "2i", 0.1068, 0.6836, 0.1302], ["O", "2i", 0.2859, 0.0462, 0.4371], ["O", "2i", 0.2842, 0.0677, 0.0237], ["O", "2i", 0.4758, 0.376, 0.6905], ["O", "2i", 0.4739, 0.3386, 0.132]], "relaxed_in": "r²SCAN", "starting_structure": "a measured one from the Crystallography Open Database", "slab": {"atoms": 88, "thickness_A": 14.9, "surface_cell": {"a": 7.01, "b": 13.54, "gamma": 103.4}}}, "ground_state": {"method": "r²SCAN", "program": "dft", "energy_above_hull_meV_per_atom": 0, "magnetic_order": "none"}, "notes_on_the_results": {"notes": ["More than 3.5 Å below the face, neighbouring atoms move 0.5 Å against each other as the slab relaxes, so it may no longer be a piece of this crystal. So its figures are unreliable, and none is given as a value.", "The cut breaks 15.2 Bi–O (2.06 to 2.65 Å) bonds per nm², besides 4.3 Bi–O (2.78 Å) contacts, for the two new faces together."], "on_the_method": {"known_error": "None applies, since it gives no value."}}, "run_times": {"this_property": ["The learned potential PET-OMat, first guess at the structure, which DFT may not use (22 atoms): 10 s on 4 vCPUs (AMD EPYC).", "The learned potential PET-OMat, screening and relaxations of candidate slabs, 4 runs: from 2.2 min (at most 128 atoms, 1 face) to 8.1 min (at most 128 atoms, 15 faces) on 16 vCPUs, summing to 19 min.", "r²SCAN relaxation in a fixed cell, 12 runs (cell with vacuum): from 2.3 min (66 atoms, 6 k-points, 7 steps) to 33 min (88 atoms, 6 k-points, 23 steps) on 16 vCPUs, summing to 2.1 h.", "r²SCAN single point, 26 runs: from 7 s (22 atoms, 45 k-points) to 22 min (66 atoms, 64 k-points, cell with vacuum) on 16 vCPUs, summing to 76 min.", "r²SCAN single point, 3 runs: from 12 s (22 atoms, 36 k-points) to 86 s (44 atoms, 4 k-points, cell with vacuum) on 4 vCPUs, summing to 2.1 min.", "r²SCAN single point (132 atoms, 32 k-points, cell with vacuum): 20 min on 32 vCPUs (AMD EPYC).", "r²SCAN single point with band energies, 5 runs (66 atoms, bands at 20 k-points, cell with vacuum): from 2.0 min (9 k-points) to 25 min (64 k-points) on 16 vCPUs, summing to 40 min.", "r²SCAN single point with band energies, 2 runs (22 atoms, bands at 1 k-point): 16 s (3×3×3 k-mesh) and 22 s (36 k-points) on 4 vCPUs (AMD EPYC).", "HSE06 single point with band energies (22 atoms, 36 k-points, bands at 5 k-points): 4.7 min on 16 vCPUs (Intel Xeon).", "HSE06 single point, 4 runs (44 atoms, cell with vacuum): from 8.4 min to 13 min (both of those: 4 k-points) on 16 vCPUs (AMD EPYC), summing to 46 min.", "Together these used 93 vCPU-hours.", "These runs were for 7 cuts of its faces together."]}}